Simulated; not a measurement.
{"step": "Ru(CH3C(CH)CHC(CH2)CH3)(EtCp)* → Ru(EtCp)* + CH3C(CH)CHC(CH2)CH3*", "abbreviations": {"EtCp": "ethylcyclopentadienyl, C7H9"}, "face": "Ru(0001)", "about": "Part of a network of reactions for the thermal atomic layer deposition of Ru on itself. The slab was cut from the crystal at rev-vdW-DF2's lattice (a = 2.711, c = 4.276 Å), and is 6.4 Å thick, with its lowest 50% of atoms held. In rev-vdW-DF2's tests of this slab with Cl, CO and an adatom, a finer k-mesh than the energies' moved an energy of adsorption by up to 0.01 eV (0.5%), a wider cell (where the site was the same) by 0.01 eV (0.6%), and more held layers by 0.07 eV (3.3%), where the percentages are of those energies' mean size.", "method": "Plane-wave PAW DFT in our DFT code. rev-vdW-DF2 made the structures and vibrations, from starts that learned potentials proposed, and r²SCAN+rVV10, optB88-vdW and RPBE are single points on those structures. optB88-vdW is close kin to rev-vdW-DF2, so their agreement shows little, and RPBE has no dispersion, so it binds large fragments too weakly. A star marks what is adsorbed. Each fragment is alone in its cell on a clean face, where a film that grows is crowded and rough. Energies are electronic, with no zero-point energy unless they say so. The slab is Ru100, with its lowest 50 atoms held, in a cell of 1.59 nm² by 25 Å, with a dipole correction. Its k-mesh is 2×2 shifted for structures and 3×3 shifted for energies, which are extrapolated from a Gaussian smearing of 0.2 eV. Each energy had a search for lower electronic states. rev-vdW-DF2's also tested for a magnet, and the other methods have spin only where it found one. Wavenumbers are with the slab held still, so by the reduced mass the stretch of a bond to one of its atoms is too low, by up to about half where that atom is much the lighter. Reactants and products are each at their lowest found, and apart, from runs that aren't among those timed here. Atoms count as bonded within 1.22 times the sum of their covalent radii plus 0.1 Å, and hollows of different stacking aren't told apart.", "search": "The learned potential PET-MAD began 32 scans, and refined the lowest, which it also tried at 24 other places. Another learned potential climbed from 32 copies of the lowest tops. DFT tried 2 of the lowest paths, and a lower one may exist. Moves between sites and conformers are taken to be faster than the step. One calculator jumped between all these structures, which is the likely cause of any warning on its trajectory's energy.", "known_errors": ["Against 15 barriers of small molecules on Ru, Rh, Ir and NiAl, derived from measurements (three are those of functionals that match molecular beams, one of them RPBE), the mean absolute error was 0.41 eV (46% of the mean size) in rev-vdW-DF2, 0.50 (55%) in r²SCAN+rVV10, 0.35 (39%) in optB88-vdW and 0.16 (18%) in RPBE. On average rev-vdW-DF2 put the 7 from the gas 0.56 eV (77%) too low, the 5 splittings on the surface 0.29 eV (31%) too low and the 3 recombinations 0.28 eV (22%) too high. In rev-vdW-DF2, 29 differences between them of over 0.2 eV (0.87 on average) were 58% off, and 86% had the right sign. So rev-vdW-DF2 missed our pass mark (0.2 eV and 25%, with differences under 50% off and 85% right in sign). RPBE met it. Trends between faces are barely tested. No measured case had a halogen, a precursor or a large ligand, or was on Mo or a silicide.", "In all 26 whole reactions that were checked against tabulated enthalpies (of metal halides, carbonyls and RuO₄), all four methods put the way from the gaseous precursor to the film too far uphill, by a mean 1.6 to 1.9 eV a molecule (47% to 57% of the mean size). Their spread doesn't show this error, and how it's shared among the steps is unknown.", "A random 162 steps were searched again on PET-MAD alone, about three times as hard and from another seed. In rev-vdW-DF2 its top was over 0.1 eV lower (about 14% of a typical barrier) in 24, and that much higher in 11. Only 10 of the lower ones were converged saddles that lead to the products, and those were at most 0.5 eV lower.", "As a test of the program alone, VASP made r²SCAN+rVV10 single points on the same structures for 1099 steps of smaller fragments without spin. Its barriers differed from our DFT code's by a mean 0.004 eV (0.6% of their mean size), and by at most 0.03."], "outcome": "The top is a saddle that was converged on DFT's forces, with a negative curvature along its mode. DFT relaxations from its two sides gave the structures before and after it. Those could stop at 0.05 eV/Å, so either may be a shelf and no true minimum.", "top_above_the_reactants_eV": {"rev-vdW-DF2": 0.37, "r²SCAN+rVV10": 0.34, "optB88-vdW": 0.43, "RPBE": 0.33, "range": "0.10 eV, 27% of their mean size (0.09 eV without RPBE)"}, "reaction_energy_eV": {"rev-vdW-DF2": -0.31, "r²SCAN+rVV10": -0.4, "optB88-vdW": -0.29, "RPBE": -0.49, "range": "0.20 eV, 54% of their mean size (0.11 eV without RPBE)", "signs": "agree"}, "rates": {"about": "By transition-state theory, at kT/h over the highest in free energy of the top and the two sides, with no tunnelling, diffusion or count of equivalent paths. Where two fragments meet, a constant is per site, and is to be multiplied by both coverages. The adsorbate's atoms vibrate harmonically on a rigid slab, with imaginary modes and those under 50 cm⁻¹ raised to that, which understates the entropy of what is loosely bound.", "°C": [200, 300, 400], "forward": {"rev-vdW-DF2_zero_point_change_to_the_top_eV": -0.06, "rev-vdW-DF2_prefactor_over_the_top_at_300_°C_per_s": "4.6e+12", "log10_rate_constant_per_s": {"rev-vdW-DF2": [9.3, 9.9, 10.4], "r²SCAN+rVV10": [9.7, 10.2, 10.6], "optB88-vdW": [8.7, 9.4, 9.9], "RPBE": [9.8, 10.3, 10.7], "range": [1.1, 0.9, 0.8], "range_without_RPBE": [1.0, 0.8, 0.7]}}, "backward": {"rev-vdW-DF2_zero_point_change_to_the_top_eV": -0.03, "rev-vdW-DF2_prefactor_over_the_top_at_300_°C_per_s": "3.7e+12", "log10_rate_constant_per_s": {"rev-vdW-DF2": [5.6, 6.8, 7.7], "r²SCAN+rVV10": [5.0, 6.3, 7.3], "optB88-vdW": [5.2, 6.5, 7.5], "RPBE": [4.1, 5.6, 6.7], "range": [1.5, 1.2, 1.0], "range_without_RPBE": [0.6, 0.5, 0.4]}}}, "in_rev-vdW-DF2": {"apart": {"Ru(CH3C(CH)CHC(CH2)CH3)(EtCp)*": "Ru to 3 Ru; C to 1 Ru (×3); C to 2 Ru (×2); H to 1 Ru", "Ru(EtCp)*": "Ru to 3 Ru", "CH3C(CH)CHC(CH2)CH3*": "C to 3 Ru; H to 1 Ru (×2); C to 1 Ru (×3); C to 2 Ru"}, "along_the_path": {"before": {"eV_against_the_top_on_the_structures_mesh": -0.11, "parting_Ru1–C18_Å": 2.25, "bonded": "Ru to 3 Ru; C to 3 Ru (×2); C to 1 Ru (×3); H to 1 Ru"}, "top": {"eV_against_the_top_on_the_structures_mesh": 0.0, "parting_Ru1–C18_Å": 2.72, "bonded": "Ru to 3 Ru; C to 3 Ru (×2); C to 1 Ru (×3); H to 1 Ru"}, "after": {"eV_against_the_top_on_the_structures_mesh": -0.2, "parting_Ru1–C18_Å": 3.43, "bonded": "Ru to 4 Ru; C to 3 Ru (×2); C to 1 Ru (×3)"}}, "at_the_top": {"bonds_to_the_slab_Å": {"Ru1–Ru(s)": [2.51, 2.55, 2.56], "C18–Ru(s)": [2.06, 2.24, 2.37], "C20–Ru(s)": [2.19], "C25–Ru(s)": [2.3], "C27–Ru(s)": [2.12], "C28–Ru(s)": [2.27, 2.3, 2.4], "H30–Ru(s)": [2.01]}, "own_bonds_Å": {"C2–C6": 1.53, "Ru1–C9": 2.26, "C6–C9": 1.5, "Ru1–C10": 2.26, "C9–C10": 1.44, "Ru1–C12": 2.25, "C10–C12": 1.43, "Ru1–C14": 2.25, "C12–C14": 1.43, "Ru1–C16": 2.25, "C9–C16": 1.44, "C14–C16": 1.43, "C18–C20": 1.45, "C20–C21": 1.51, "C20–C25": 1.48, "C25–C27": 1.45, "C27–C28": 1.47, "C28–H30": 1.15, "C27–C31": 1.5}, "bader_charge_e": -0.59, "bader_charges_e": {"Ru1": 0.33, "C2": 0.03, "C6": 0.07, "C9": -0.08, "C10": -0.1, "C12": -0.09, "C14": -0.1, "C16": -0.12, "C18": -0.39, "C20": -0.07, "C21": 0.03, "C25": -0.14, "C27": -0.07, "C28": -0.29, "C31": 0.02}, "work_function_eV": {"clean": 5.29, "with_it": 4.08}, "d_band_centre_of_the_bonded_atoms_when_clean_eV": -1.46, "largest_move_of_a_slab_atom_Å": 0.13, "wavenumbers_cm-1": "73i 40 47 62 68 96 97 113 134 140 143 179 202 208 212 223 225 264 268 291 300 306 317 353 412 422 431 452 497 544 548 585 605 639 642 759 769 774 785 802 811 838 847 875 882 883 955 960 985 996 998 1007 1019 1028 1029 1040 1047 1070 1072 1154 1198 1206 1216 1247 1249 1263 1294 1300 1338 1347 1350 1354 1355 1364 1385 1411 1416 1420 1420 1424 1443 1444 1461 2438 2545 2727 2743 2890 2891 2895 2942 2951 2954 2962 2995 3009 3014 3041 3106 3119 3140 3151", "structure_Å": "Ru1 0.00 0.00 1.99; C2 2.75 -2.35 4.99; H3 2.19 -2.21 5.93; H4 3.20 -3.35 5.00; H5 3.56 -1.61 4.97; C6 1.83 -2.19 3.77; H7 1.04 -2.96 3.79; H8 2.41 -2.37 2.85; C9 1.21 -0.83 3.71; C10 1.85 0.37 3.24; H11 2.85 0.42 2.82; C12 0.95 1.46 3.41; H13 1.15 2.50 3.14; C14 -0.24 0.96 4.02; H15 -1.12 1.55 4.26; C16 -0.09 -0.45 4.19; H17 -0.82 -1.12 4.63; C18 -1.58 -2.18 1.59; H19 -0.67 -2.73 2.00; C20 -2.80 -2.72 2.18; C21 -2.73 -3.84 3.19; H22 -2.68 -3.43 4.21; H23 -3.63 -4.48 3.12; H24 -1.85 -4.48 3.02; C25 -4.09 -2.04 2.00; H26 -4.97 -2.71 2.19; C27 -4.33 -0.63 2.22; C28 -5.61 -0.08 1.75; H29 -5.79 0.96 2.12; H30 -6.54 -0.71 1.99; C31 -3.50 0.20 3.15; H32 -3.52 1.27 2.86; H33 -2.46 -0.14 3.15; H34 -3.91 0.12 4.17; Ru(s) -1.51 -0.78 0.08; Ru(s) -0.14 1.64 0.05; Ru(s) 1.33 -0.85 0.04; Ru(s) -2.85 -3.18 0.03; Ru(s) -0.12 -3.19 0.03; Ru(s) -4.20 -0.77 0.10; Ru(s) -6.95 -0.81 0.03; Ru(s) -5.57 1.58 0.02"}}, "notes": ["Whatever has over nine atoms other than H is in a wider cell than the rest. Each energy is taken against its own cell's clean slab."], "run_times": ["a search for a fragment's poses with the learned potential PET-MAD (134 atoms): 803 s on 16 vCPUs (AMD EPYC).", "a search for a step's saddles with the learned potential PET-MAD (134 atoms): 1,377 s on 16 vCPUs (AMD EPYC).", "rev-vdW-DF2 search for a saddle and its ends in our DFT code, with the learned potential PET-MAD choosing the steps (134 atoms): 1,257 s on 16 vCPUs (AMD EPYC).", "rev-vdW-DF2 relaxation of a slab in our DFT code (100 atoms): 82 s on 16 vCPUs (AMD EPYC).", "rev-vdW-DF2 single point on a slab in our DFT code, with a search for lower electronic states, 3 runs (100 to 134 atoms): 47 to 779 s each on 16 vCPUs (AMD EPYC).", "r²SCAN+rVV10 single point on a slab in our DFT code, with a search for lower electronic states, 2 runs (100 to 134 atoms): 266 to 374 s each on 16 vCPUs (AMD EPYC).", "optB88-vdW single point on a slab in our DFT code, with a search for lower electronic states, 2 runs (100 to 134 atoms): 78 to 113 s each on 16 vCPUs (AMD EPYC).", "RPBE single point on a slab in our DFT code, with a search for lower electronic states, 2 runs (100 to 134 atoms): 54 to 88 s each on 16 vCPUs (AMD EPYC).", "searches for saddles and their ends with a learned potential, and not DFT (134 atoms): 37 s on one shared H100.", "rev-vdW-DF2 force constants of an adsorbate by finite differences in our DFT code, 6 runs (134 atoms): 1,039 to 1,278 s each on 16 vCPUs (AMD EPYC)."]}